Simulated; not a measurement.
{"formula": "CsCu2I3", "space_group": "Cmcm", "property": "the gap's shift by zero-point motion and by warming, and its slope", "method": {"name": "the gap with temperature, starting from the crystal as relaxed in r²SCAN+rVV10", "program": "VASP 6.6.1; our DFT code; the learned potential PET-OMAD; the learned potential PET-MAD", "settings": {"functional": "r2SCAN"}, "run_in": "r²SCAN", "in_general": "Second-order perturbation theory (Allen, Heine and Cardona, non-adiabatic) shifts the ground state's band edges by PBEsol's or r²SCAN's harmonic phonons, corrected for long polar waves. Thermal expansion comes from a learned potential, which relaxes the crystal itself, and its effect from the ground state's method. Anharmonicity, spin–orbit coupling and excitons are omitted. PBE's zero-point shifts mostly lie within 25% of measured ones (Miglio and others, 2020), and slopes are usually too gentle. A run that names no functional takes r²SCAN where the tool allows that for the crystal, and otherwise PBEsol. In our tests on 15 crystals, r²SCAN's zero-point shifts were 40% over measured ones at the median. PBEsol's shifts are ABINIT's or Quantum ESPRESSO 7.5's, with our own pseudopotentials. r²SCAN's are VASP's, from displaced supercells. Our scripts join the sums and work out α, the expansion, supercells' force constants and, outside ABINIT, the longest waves."}, "structure": {"cell": {"a": 10.077, "b": 13.066, "c": 6.178}, "sites": [["Cs", "4c", 0, 0.1625, 0.25], ["Cu", "8e", 0.3709, 0, 0], ["I", "4c", 0, 0.63, 0.25], ["I", "8g", 0.2219, 0.8846, 0.25]], "relaxed_in": "r²SCAN+rVV10", "starting_structure": "a measured one from the Crystallography Open Database"}, "values": {"zero-point_shift_of_the_gap_with_r²SCAN's_phonons_in_meV": null, "shift_of_the_gap_at_300_K_from_the_static_crystal's_with_r²SCAN's_phonons_in_meV": null, "change_of_the_gap_with_temperature_near_300_K_with_r²SCAN's_phonons_in_meV/K": null, "change_of_the_gap_with_temperature_near_300_K_at_a_fixed_lattice_with_r²SCAN's_phonons_in_meV/K": null, "zero-point_shift_of_the_gap_at_a_fixed_lattice_with_r²SCAN's_phonons_in_meV": null, "shift_of_the_gap_at_300_K_at_a_fixed_lattice_with_r²SCAN's_phonons_in_meV": null, "band_gap_at_300_K_with_r²SCAN's_phonons_in_eV": null, "Fröhlich_coupling_α_of_the_more_strongly_coupled_carrier_with_r²SCAN's_phonons": null}, "notes_on_the_results": {"notes": ["The gap with temperature, by the non-adiabatic theory of Allen, Heine and Cardona in VASP, with r²SCAN's electrons and harmonic phonons in the ground state's own cell: no result. In r²SCAN it has an imaginary phonon, of 5i meV, away from Γ, so there are no harmonic vibrations to average over. So soft a mode depends on the functional and the meshes, and needn't mean that the crystal distorts. That phonon's wave vector is (0, 1, 0), in the reciprocal axes of the printed cell."]}, "run_times": {"this_calculation": ["Our DFT code, r²SCAN single point (12 atoms, 48 k-points): 10 s on 4 vCPUs (AMD EPYC).", "Our DFT code, r²SCAN DFPT permittivity and Born charges with their ground state (12 atoms, 48 k-points, further k-points of its own for the field's response): 24 s on 16 vCPUs (AMD EPYC).", "The learned potential PET-OMAD, relaxation, and quasi-harmonic phonons in supercells (12-atom unit cell): 75 s on 4 vCPUs (Intel Xeon).", "The learned potential PET-MAD, relaxation, and quasi-harmonic phonons in supercells (12-atom unit cell): 89 s on 4 vCPUs (Intel Xeon)."]}}